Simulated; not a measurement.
{"material": "amorphous Ga₃₇In₃₃Sn₃₀ oxide", "family": "amorphous oxide semiconductors", "design": {"base": "Ga", "second": "Sn", "second_percent": 30, "third": "In", "third_percent": 33, "fourth": null, "fourth_percent": 0}, "nominal_atomic_percent": {"Ga": 13.96, "In": 12.45, "O": 62.26, "Sn": 11.32}, "method": "One cell of this glass, which learned potentials quenched from the melt and DFT then relaxed. One cell's values scatter about the glass's. Springs kept the hot anions from pairing. So fast a quench leaves more disorder than a real glass has, and the composition may really crystallise or unmix. VASP then calculated the cells in r²SCAN+rVV10 at one k-point, without spin. A cell counts as relaxed if no force is over 0.15 eV/Å. A learned potential proposes how the ions follow a strain or a field, and directions in which it slides are pinned. That can leave one cell's modulus a fifth too high. The moduli are Voigt's averages, an upper bound. Neighbours are counted within 1.32 times the cation's usual distance to its three nearest anions, and their means are over the cations. The mean bond length averages each kind of bond's median. The formation energy is from the elements' crystals and molecules, whose runs had their own cutoff and k-meshes, with no correction. The electrons' responses are plain r²SCAN's. ε∞ is from our DFT code, by perturbation theory on a 3×3×3 mesh, with the cells as VASP had relaxed them. The ions' part of κ is VASP's, with Born charges from a finite field at one k-point. The spectrum is VASP's, of independent electrons on a 3×3×3 mesh, with the empty bands raised by HSE06's shift. Tauc's line is fitted where α is 30,000 to 200,000 per cm, and no gap is given where it ends well below the cells' lowest transitions. The index is at 633 nm, from our DFT code's ε∞, with that spectrum's dispersion.", "check_against_measurements": {"summary": "Against measurements on dense films and bulk glasses of oxides and oxynitrides, this method's mean error, and its root-mean-square error in a change, were: density 1% low and 5% (45 cases); Young's modulus 18% low and 21% (29 cases); index 1% high and 3% (34 cases); dielectric constant κ 3% low and 37% (76 cases); Tauc gap 13% low and 23% (31 cases, and 1 with no value). Over amorphous materials of all sorts, they were 1% high and 2% for 50 bond lengths, and 1% high and 13% for 53 coordination numbers. No formation energy or thermal conductivity was compared. Those cases had ε∞ from VASP's finite field at one k-point, so the index and κ with our DFT code's ε∞ haven't been compared with measurements.", "properties": {"density": {"bar": "met", "least_change_taken_as_resolved": "12%"}, "Young's modulus": {"bar": "missed, with an error in a change of 21% (23% among films), against a bar of 11% and 64% for predicting no change", "least_change_taken_as_resolved": "26%"}, "refractive index": {"bar": "missed, with an error in a change of 4.1% among films, against a bar of 3.5% and 19% for predicting no change", "least_change_taken_as_resolved": "7%"}, "dielectric constant κ": {"bar": "missed, with an error in a change of 37% (45% among films), against a bar of 15% and 90% for predicting no change", "least_change_taken_as_resolved": "57%"}, "mean bond length": {"bar": "missed, with an error in a change of 2.7% among films, against a bar of 2% and 22% for predicting no change", "least_change_taken_as_resolved": "4%"}, "mean coordination number": {"bar": "missed, with an error in a change of 13% (15% among films), against a bar of 10% and 69% for predicting no change", "least_change_taken_as_resolved": "17%"}}}, "atoms_in_the_cell": {"Ga": 14, "In": 12, "O": 61, "Sn": 11}, "density_g_per_cm3": 6.345, "youngs_modulus_gpa": 114.239, "mean_coordination": 5.405, "mean_bond_length_angstrom": 2.056, "formation_energy_ev_per_atom": -1.882, "static_dielectric_constant": 14.727, "refractive_index": 2.072, "bulk_modulus_gpa": 108.24, "shear_modulus_gpa": 43.138, "electronic_dielectric_constant": 4.116, "hse06_gap_between_levels_at_gamma_ev": 2.746, "failures": [], "structure_from_the_learned_potential": {"cubic_cell_side_angstrom": 10.664, "positions_angstrom": {"Ga": [[6.944, 4.628, 10.006], [3.465, 2.149, 9.121], [6.573, 9.437, 1.073], [0.645, 1.374, 1.833], [5.022, 9.549, 5.612], [2.328, 2.819, 3.588], [5.923, 1.527, 0.513], [7.691, 4.479, 6.959], [7.41, 0.003, 3.813], [8.448, 10.182, 6.607], [7.375, 7.518, 5.492], [5.316, 10.047, 8.667], [2.283, 10.204, 10.405], [10.002, 4.764, 9.286]], "In": [[7.556, 7.535, 8.91], [9.544, 5.45, 4.591], [2.239, 0.186, 5.36], [5.088, 2.201, 6.173], [2.424, 5.331, 9.469], [9.883, 8.921, 3.233], [6.653, 6.553, 2.763], [0.044, 7.603, 10.403], [9.669, 2.105, 4.987], [10.397, 7.584, 7.181], [4.418, 7.548, 0.149], [0.318, 0.577, 8.153]], "O": [[5.528, 2.82, 1.847], [6.899, 5.601, 8.452], [0.693, 1.947, 3.603], [0.497, 9.661, 10.032], [8.385, 6.028, 6.219], [5.076, 8.662, 7.231], [10.164, 9.625, 7.246], [2.745, 3.935, 5.004], [8.706, 8.486, 10.526], [9.002, 1.321, 6.866], [3.431, 2.964, 7.443], [8.443, 2.243, 2.841], [8.921, 3.703, 8.199], [1.014, 4.232, 8.396], [5.308, 0.087, 1.717], [5.832, 6.746, 4.819], [5.79, 5.522, 0.436], [6.358, 1.382, 4.433], [8.436, 7.316, 3.865], [6.9, 0.153, 7.866], [6.522, 3.034, 7.389], [3.601, 3.653, 10.16], [3.5, 9.389, 9.168], [10.49, 4.823, 2.828], [8.028, 8.368, 7.034], [2.003, 1.062, 9.244], [3.804, 9.168, 4.218], [0.203, 7.128, 5.219], [9.566, 6.581, 8.821], [0.009, 3.938, 5.616], [3.161, 6.631, 6.073], [2.126, 9.035, 6.451], [6.044, 8.726, 9.89], [10.572, 2.642, 0.778], [0.624, 5.511, 0.012], [8.136, 3.649, 5.143], [1.437, 7.241, 8.524], [2.491, 3.906, 2.145], [7.316, 0.285, 0.186], [4.861, 1.034, 9.643], [7.898, 9.62, 2.399], [3.303, 1.24, 3.834], [6.939, 2.779, 10.122], [1.073, 1.54, 6.398], [1.235, 9.534, 3.894], [5.671, 8.0, 1.776], [2.316, 0.776, 1.276], [10.256, 10.544, 1.829], [4.94, 5.264, 2.907], [4.036, 6.544, 8.969], [2.551, 6.409, 3.54], [7.715, 4.768, 2.693], [3.068, 6.031, 0.803], [0.301, 7.521, 1.87], [4.193, 0.381, 6.367], [6.73, 9.392, 5.043], [8.703, 4.794, 0.058], [5.39, 3.875, 5.009], [9.435, 1.11, 9.438], [9.071, 10.547, 4.712], [3.041, 8.976, 1.055]], "Sn": [[3.522, 10.308, 2.497], [4.311, 4.365, 1.251], [4.179, 5.495, 4.727], [6.753, 3.201, 3.619], [3.233, 7.921, 7.765], [7.831, 1.917, 8.462], [9.217, 3.732, 1.68], [1.394, 5.777, 1.978], [2.04, 7.882, 4.752], [1.62, 3.495, 6.644], [9.247, 10.39, 0.164]]}}, "structure_relaxed_by_dft": {"cubic_cell_side_angstrom": 10.666, "positions_angstrom": {"Ga": [[6.938, 4.633, 10.002], [3.467, 2.148, 9.119], [6.573, 9.436, 1.073], [0.646, 1.378, 1.832], [5.031, 9.549, 5.611], [2.329, 2.819, 3.589], [5.924, 1.529, 0.52], [7.689, 4.477, 6.954], [7.42, 0.021, 3.801], [8.431, 10.188, 6.598], [7.378, 7.522, 5.496], [5.315, 10.044, 8.664], [2.286, 10.204, 10.406], [10.006, 4.764, 9.291]], "In": [[7.553, 7.533, 8.914], [9.548, 5.452, 4.585], [2.236, 0.187, 5.37], [5.09, 2.201, 6.174], [2.428, 5.331, 9.467], [9.888, 8.919, 3.235], [6.656, 6.561, 2.763], [0.042, 7.6, 10.405], [9.675, 2.102, 4.999], [10.398, 7.591, 7.183], [4.422, 7.547, 0.152], [0.318, 0.575, 8.15]], "O": [[5.527, 2.829, 1.854], [6.893, 5.604, 8.442], [0.685, 1.952, 3.607], [0.496, 9.655, 10.035], [8.393, 6.03, 6.218], [5.079, 8.653, 7.232], [10.168, 9.631, 7.231], [2.759, 3.939, 5.005], [8.707, 8.485, 10.526], [9.0, 1.33, 6.866], [3.433, 2.966, 7.438], [8.412, 2.227, 2.816], [8.92, 3.701, 8.206], [1.014, 4.24, 8.386], [5.306, 0.09, 1.726], [5.822, 6.771, 4.818], [5.787, 5.534, 0.44], [6.344, 1.387, 4.436], [8.447, 7.321, 3.867], [6.9, 0.152, 7.865], [6.519, 3.03, 7.398], [3.602, 3.652, 10.166], [3.498, 9.383, 9.166], [10.487, 4.809, 2.818], [8.027, 8.367, 7.049], [1.997, 1.063, 9.245], [3.819, 9.155, 4.213], [0.209, 7.13, 5.217], [9.566, 6.584, 8.823], [0.018, 3.95, 5.607], [3.161, 6.62, 6.077], [2.131, 9.029, 6.45], [6.049, 8.727, 9.896], [10.553, 2.638, 0.765], [0.624, 5.5, 0.015], [8.146, 3.644, 5.137], [1.439, 7.236, 8.522], [2.488, 3.904, 2.14], [7.325, 0.289, 0.189], [4.859, 1.025, 9.647], [7.9, 9.603, 2.4], [3.303, 1.234, 3.841], [6.947, 2.781, 10.132], [1.075, 1.552, 6.399], [1.248, 9.536, 3.883], [5.66, 8.001, 1.786], [2.324, 0.78, 1.279], [10.258, 10.539, 1.835], [4.945, 5.262, 2.911], [4.042, 6.541, 8.972], [2.549, 6.403, 3.541], [7.715, 4.776, 2.701], [3.065, 6.036, 0.804], [0.298, 7.514, 1.875], [4.193, 0.38, 6.378], [6.758, 9.416, 5.064], [8.698, 4.815, 0.064], [5.407, 3.895, 5.03], [9.434, 1.099, 9.434], [9.088, 10.562, 4.703], [3.043, 8.973, 1.059]], "Sn": [[3.517, 10.301, 2.502], [4.31, 4.37, 1.254], [4.184, 5.501, 4.727], [6.748, 3.21, 3.623], [3.234, 7.913, 7.765], [7.83, 1.914, 8.467], [9.199, 3.729, 1.672], [1.392, 5.769, 1.977], [2.042, 7.88, 4.75], [1.625, 3.506, 6.638], [9.253, 10.39, 0.167]]}}, "run_times": ["r²SCAN response to a field in our DFT code, 4 runs (98 to 101 atoms): 25 to 30 s each on one H100."]}